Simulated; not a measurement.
{"formula": "Co3CrSe4", "space_group": "P-43m", "property": "electric field gradients and quadrupole couplings", "method": {"name": "r²SCAN", "program": "dft", "known_error": "In our tests on 74 crystals, none a known magnet or with a U, 83 quadrupole couplings lay typically 10% from the measured ones, but small ones can be far off, and in four salts with nearly degenerate d orbitals Fe's Mössbauer splittings were mostly 1.6 to 3 times too large."}, "notes": ["The gradients are for atoms at rest. Vzz is the tensor's principal value of largest size. A coupling is the size of eQVzz/h, for the isotope's tabulated quadrupole moment Q (Stone, IAEA, INDC(NDS)-0833, 2021).", "The remaining notes are on the crystal's structure and ground state.", "r²SCAN's large moments can open a gap in a chalcogenide or pnictide of Fe, Co or Ni that is really a metal, as FeSe is, though a real gap may also be over twice as wide.", "r²SCAN can choose the wrong magnetic order, or give one to a crystal that really has none.", "r²SCAN puts the magnetic metals Cr, Fe and Co too low in energy beside many of their compounds, so this crystal's energy above the hull may be too high."], "caution": "The crystal's structure or ground state is in some doubt; see the notes after the results.", "structure": {"cell": {"a": 5.505}, "sites": [["Co", "3c", 0, 0.5, 0.5], ["Cr", "1b", 0.5, 0.5, 0.5], ["Se", "4e", 0.2465, 0.2465, 0.2465]], "relaxed_in": "r²SCAN", "starting_structure": "a calculated one from the Alexandria database"}, "values": {"sites": {"Co": {"Vzz_1e21_V_per_m2": -5.66, "asymmetry": 0.63, "isotope": "59Co", "quadrupole_coupling_size_MHz": 57.5, "highest_NQR_line_MHz": 11.8}, "Cr": {"Vzz_1e21_V_per_m2": 1.62, "asymmetry": 0.17, "isotope": "53Cr", "quadrupole_coupling_size_MHz": 5.89, "highest_NQR_line_MHz": 2.96}, "Se": {"Vzz_1e21_V_per_m2": 6.27, "asymmetry": 0.23}}}, "ground_state": {"method": "r²SCAN", "program": "dft", "energy_above_hull_meV_per_atom": 123, "magnetic_order": "antiferromagnetic"}, "notes_on_the_results": {"notes": ["By Löwdin's projections, Co's d orbitals hold 7.66 electrons, and dxy + dx²−y² − (dxz + dyz)/2 − dz² is −0.25, with z along the axis of Vzz. These counts move charge from anions to cations, so they compare only between sites with like neighbours, and to about 0.03 electron. A positive imbalance makes Vzz more positive, but uneven p orbitals, which aren't counted, often outweigh it.", "The gradients are those of the magnetic state, whose order, uneven filling of the orbitals or slight distortion can give a site a gradient or an asymmetry that the structure's symmetry forbids. Where it makes a site's atoms differ, the largest is given. Vzz runs from −5.66 to −3.39 at Co and from −5.27 to +6.27 at Se. An NQR line leaves out the hyperfine field of that order, which would split it.", "The remaining notes are on the crystal's structure and ground state.", "In its magnetic order, a distortion strains the crystal by up to 2.1% and shifts atoms by up to 0.05 Å, which is averaged out in the structure that is given."]}, "run_times": {"this_property": ["r²SCAN single point with electric field gradients (16 atoms, 120 k-points, spin-polarised): 54 s on 16 vCPUs (AMD EPYC).", "r²SCAN single point (16 atoms, 120 k-points, spin-polarised): 93 s on 16 vCPUs (AMD EPYC).", "Together these used 39 vCPU-minutes."]}}